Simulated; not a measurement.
{"property": "core-level binding energies and their shifts (XPS)", "surface": "fluorinated monoclinic HfO₂(001), with 7.6 bridging F per nm²", "species": "N2 (nitrogen), adsorbed whole. 1 of its N is bonded to 1 Hf of the surface.", "structure_from": "r²SCAN+rVV10 in our DFT code relaxed it, after a search with a learned potential. It's the lowest structure found in which the adsorbate stays whole, and its reactions, which may lead lower, weren't searched for. In that functional it lies at -0.41 eV from the clean slab and the free adsorbate.", "series": ["Core levels after adsorption of light diatomic gases on fluorinated monoclinic HfO₂(001), with 7.6 bridging F per nm², changing the molecule", "Core levels after adsorption of N2 on monoclinic HfO₂(001), changing how the surface is ended"], "slab": "The slab was cut from the bulk crystal, with 4 trilayers, of which the lowest is held. Water was split on it, at places that were sought with the learned potential PET-MAD and ranked in r²SCAN+rVV10, and each OH was then replaced by F. Its back has the same ending, which is held too. Here its cell has 16 F, 56 O, 32 Hf and 2 N in all, on 1.06 nm², which makes 0.95 of the added species per nm². A form in which half of the F have changed places with O is lower by about 0.01 eV for each F. The clean face is metastable, as a rearranged form of a slab of 104 atoms lies about 0.2 eV lower in r²SCAN+rVV10.", "definition": "A binding energy is the energy that takes one electron out of that atom's core shell, with the other electrons relaxed and the nuclei held, as in the main line of an X-ray photoelectron spectrum (XPS). It counts from the clean face's vacuum level, with the substrate's own lines held where they are on the clean face, as spectra are aligned in practice. A measured spectrum counts from the sample's Fermi level, and so lies several eV lower, so it's the distances between the lines here, the substrate's included, that compare with one. A shift is this line less the other, so that a positive one is a higher binding energy. Its initial-state part is the change in the depth of the shell's Kohn–Sham level without a hole, and its final-state part is the rest, which is negative where the hole is better screened. Satellites, multiplets and vibrations are left out.", "method": "Plane-wave PAW DFT in VASP 6.6.1, in r²SCAN, HSE06 and PBEsol, all on that one structure, with a cutoff of 450 eV, real-space projectors, Gaussian smearing of 0.05 eV, the Γ point, and the Coulomb kernel cut off across the vacuum. The PAW files are F, O, Hf_sv_GW and N_GW. Each energy is the difference of two self-consistent total energies, with and without the hole (ΔSCF). The hole is spherical and has no spin, and the rest of the core is frozen. The runs have no spin. The electron leaves the slab. Our own classical correction turns the thin slab, with a hole in every cell, into a thick solid with one hole. It treats the hole as a charge in a layered dielectric (after Komsa and Pasquarello, Phys. Rev. Lett. 110, 095505, 2013), whose permittivity is the slab's own answer to a field in r²SCAN. With a hole the bands' fillings are held, with few or no empty bands, so VASP's warnings of too few bands and of their order are expected. The energy is minimised until a step gains under 3 meV, or for at most 16 steps (twice, if those still gain over 30), in PBEsol from the ground state's orbitals, and then in each other functional from the last one's. That aims at the state which grows out of the ground state, though where the hole pulls an empty level down, electrons can drift into it. Charges are Bader's, from critic2, and count the hole's own. They're only a rough guide to a shift, since a hole makes its atom's basin swell, and the border between two atoms of one element moves easily. So a species' gain of Bader electrons overstates what the hole draws from the slab, most of all where its atom is bonded to the surface. A bond here is a distance within about 0.4 Å of the sum of two covalent radii.", "scale": "The calculation gives only differences, so each functional is made to match one measured line of each element, which no shift depends on: N 1s at 405.52 eV in NH3 gas (as given by Jana and Herbert, 2023); Hf 4f7/2 at 14.2 eV from the Fermi level in hafnium (as given by the X-Ray Data Booklet), with HSE06 made to match r²SCAN on HfCl4 gas instead; O 1s at 539.9 eV in H2O gas (as given by Ozaki et al., 2016). ", "known_errors": "Our lab check was on OH, water and small molecules on oxides, half of them on TiO₂. r²SCAN missed 14 measured shifts between two lines of one element in one sample by 0.30 eV on average, or 11% of their mean size (HSE06 by 0.31 eV and PBEsol by 0.29 eV), and by 1.1 at most, and had the right sign in 14 of the 14 of 0.2 eV or more. It missed 4 distances between lines of unlike elements by 0.34 eV on average, or 0.16% (HSE06 by 0.26 eV and PBEsol by 0.53 eV), and by 0.5 at most. That met our own marks. It had no case like this one, with such a species on this sort of substrate, so these values' errors may be larger. A transition metal's own line in a compound is less sure: r²SCAN missed 6 measured shifts of Ti, Cr, Fe and Co between gases by 0.45 eV on average, or 18% (HSE06 by 0.30 eV). The scale of Hf is set in a metallic crystal, and carries over to other materials less well. On such scales r²SCAN's binding energies of gases were off from measurements by -0.1 to +0.1 eV for Sn, -1.2 to -0.3 eV for Ti, -1.1 to -0.3 eV for Cr, +0.3 to +0.4 eV for Fe and +0.2 to +0.9 eV for Co (at most 0.3%), and no other element was tested. A distance between such a line and another element's has that error too, and shifts between like compounds should be surer. On the molecules by which we chose the PAW files, r²SCAN's shifts differed on average from those of all-electron PySCF, whose whole core relaxes, by 0.04 eV for N (1%; 8 molecules; 0.02 eV in the final-state part alone), 0.04 eV for Hf (2%; 3 molecules; 0.25 eV in the final-state part alone) and 0.03 eV for O (2%; 8 molecules; 0.05 eV in the final-state part alone). In tests on a few insulators and semiconductors, a line moved by 0.03 eV on average and 0.16 at most with the holes twice as far apart, at the same coverage (21 holes, in PBEsol); by 0.03 eV on average and 0.10 at most with a thicker slab (9 holes, in PBEsol); by 0.01 eV on average and 0.08 at most with a finer k-mesh (15 holes, in PBEsol); by 0.03 eV on average and 0.13 at most with a cutoff of 600 eV and exact projectors (9 holes, in r²SCAN). Between our thin slabs of one compound, the distance of the substrate's own lines from each other varies by up to about 0.4 eV (0.7 in SrTiO₃). No shift of a surface species from a free molecule was checked against measurements, and such a one also has the error of the face's vacuum level. The lines are for this coverage, and include the field of the species in the other cells. In three PBEsol tests outside metals, a quarter of the coverage moved a line by 0.14 to 0.37 eV, or 14 to 27% of the species' change to the vacuum level. A line also depends on its structure: bonds 0.02 Å shorter moved one molecule's Hf 4f by 0.22 eV.", "substrate": {"about": "Its own lines are of a hole on one atom near the clean slab's middle, which is only 5 Å under its outermost atoms, moved by their initial-state shifts to the mean of that element's atoms there.", "binding_energy_eV": {"Hf 4f7/2": {"r²SCAN": 22.56, "HSE06": 22.59, "PBEsol": 22.15}, "O 1s": {"r²SCAN": 536.44, "HSE06": 536.48, "PBEsol": 536.52}}, "standard_deviation_of_those_atoms'_levels_in_r²SCAN_eV": {"Hf": 0.04, "O": 0.17}, "electronic_permittivity_in_the_slab's_middle_in_r²SCAN": 4.3, "change_of_the_vacuum_level_from_the_clean_face's_in_r²SCAN_eV": -0.29}, "lines": [{"line": "N 1s", "atom": "N1", "which_is": "N in N2, bonded to N, and to Hf of the surface", "atoms_like_it_with_itself": 1, "bond_lengths_ang": {"N": [1.09], "surface Hf": [2.54]}, "height_over_the_clean_face's_outermost_heavy_atom_ang": 1.2, "rerun": "So r²SCAN and HSE06 were run again from r²SCAN's own ground state, which stops sooner, with less of that transfer, and those are the values here. Where a transfer is real, the first value may be the better one. PBEsol's correction for the images takes the new dipole too. At first r²SCAN gave 408.33 eV.", "doubt": "Its energy was slow to settle, probably as electrons drifted into a level that the hole pulls down. So every functional's value may include some or all of that transfer, and a measured line may be split, or lie higher. ", "binding_energy_eV": {"r²SCAN": 409.02, "HSE06": 409.32}, "shifts": [{"from": "free N2's N bonded to N", "eV": {"r²SCAN": -0.86, "HSE06": -0.63}, "initial-state_part_in_r²SCAN_eV": 1.47, "final-state_part_in_r²SCAN_eV": -2.33}], "in_r²SCAN": {"bader_charge_without_and_with_the_hole_e": [-0.17, -0.64], "species'_gain_of_bader_electrons_with_the_hole": 0.45, "correction_for_the_hole's_images_already_included_eV": 3.23}}, {"line": "N 1s", "atom": "N2", "which_is": "N in N2, bonded to N", "atoms_like_it_with_itself": 1, "bond_lengths_ang": {"N": [1.09]}, "height_over_the_clean_face's_outermost_heavy_atom_ang": 2.2, "binding_energy_eV": {"r²SCAN": null, "HSE06": null, "PBEsol": null}}, {"line": "Hf 4f7/2", "atom": "Hf3", "which_is": "surface Hf bonded to 4 O and 2 F, and to N of the species", "atoms_like_it_with_itself": 1, "bond_lengths_ang": {"O": [1.93, 2.04, 2.11, 2.19], "F": [2.09, 2.15], "species N": [2.54]}, "height_over_the_clean_face's_outermost_heavy_atom_ang": -1.1, "binding_energy_eV": {"r²SCAN": 22.78, "HSE06": 22.81, "PBEsol": 22.37}, "shifts": [{"from": "the substrate's own line", "eV": {"r²SCAN": 0.22, "HSE06": 0.23, "PBEsol": 0.22}, "initial-state_part_in_r²SCAN_eV": -0.11, "final-state_part_in_r²SCAN_eV": 0.33}], "in_r²SCAN": {"bader_charge_without_and_with_the_hole_e": [2.65, 2.83], "correction_for_the_hole's_images_already_included_eV": 2.85}}], "agreement_of_the_functionals": {"shifts_whose_sign_they_agree_on": 2, "shifts_whose_sign_they_disagree_on": 0, "their_mean_span": "0.38 eV, or 71% of the shifts' mean size"}, "clean_face's_top_atoms'_binding_energies_in_r²SCAN_eV": ["Hf bonded to 4 O and 2 F, 1.1 Å deep: 22.73", "Hf bonded to 5 O and 2 F, 1.4 Å deep: 22.87"], "structure": {"about": "In Å, with z along the outward normal. The atoms with lines are numbered, and the rest of the species and the slab's nearest atoms follow.", "cell_ang": [[10.179, 0.0, 0.0], [0.0, 10.368, 0.0], [0.0, 0.0, 23.0]], "atoms": ["N1 0.00 0.00 0.00", "N2 0.36 0.30 0.99", "Hf3 -1.02 -0.57 -2.26", "O -2.34 0.55 -1.40", "O 0.32 0.82 -2.90", "F -1.99 -2.06 -1.15", "O -1.56 -2.09 -3.62", "F 0.65 -1.87 -1.86", "O -2.01 0.44 -3.93", "O 2.83 0.57 -1.39", "Hf -3.08 1.93 -2.57", "Hf -3.05 -3.26 -2.55", "Hf -0.44 1.54 -4.84", "Hf -2.67 -1.09 -5.27"]}, "run_times": ["the ground state of a slab in VASP, in PBEsol and then r²SCAN and then HSE06, with its answer to a field (106 atoms): 2,372 s on 16 vCPUs (Intel Xeon).", "a core hole of a slab in VASP, in PBEsol and then r²SCAN and then HSE06, 3 runs (106 atoms): 1,057 to 2,064 s each on 16 vCPUs (AMD EPYC, Intel Xeon).", "a core hole of a slab in VASP, in r²SCAN and then HSE06 (106 atoms): 1,887 s on 16 vCPUs (AMD EPYC)."]}